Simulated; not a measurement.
{"formula": "C10H8Br2Fe", "space_group": "P2_1", "property": "effective masses", "method": {"name": "r²SCAN+rVV10 without spin–orbit coupling or phonons, as the bare bands' conductivity masses, averaged over each edge's carriers at 300 K", "program": "The DFT code and BoltzTraP2 26.3.1"}, "notes": ["A carrier's mass is the harmonic mean over directions.", "The distance to the next band is the least at one k-point, among the states within 0.1 eV of the edge.", "A density-of-states mass gives the effective density of states at 300 K, and can lie under the conductivity mass where a band isn't parabolic.", "Values are capped at 50 mₑ. A heavier mass is only rough, and the interpolation's noise can make it far too light.", "Coordinates of k are in the reciprocal axes of the conventional cell.", "The remaining notes are on the crystal's structure and ground state.", "In a crystal of molecules, the gap in r²SCAN+rVV10 was typically 35 to 45% narrower than by G₀W₀ in our tests."], "structure": {"cell": {"a": 6.171, "b": 9.968, "c": 7.752, "beta": 98.31}, "sites": [["Fe", "2a", 0.137, -0.0008, 0.2776], ["C", "2a", -0.0032, 0.1486, 0.1205], ["C", "2a", 0.0286, 0.3268, 0.6928], ["C", "2a", 0.0709, 0.9828, 0.5261], ["C", "2a", 0.0759, 0.0444, 0.0198], ["C", "2a", 0.1076, 0.433, 0.5952], ["C", "2a", 0.1765, 0.1992, 0.2396], ["C", "2a", 0.1985, 0.8115, 0.3713], ["C", "2a", 0.2618, 0.9074, 0.5052], ["C", "2a", 0.3052, 0.0325, 0.0774], ["C", "2a", 0.3692, 0.127, 0.2136], ["H", "2a", 0.0189, 0.484, 0.0793], ["H", "2a", 0.0641, 0.066, 0.6143], ["H", "2a", 0.1211, 0.27, 0.797], ["H", "2a", 0.1714, 0.6816, 0.8903], ["H", "2a", 0.1668, 0.2753, 0.3377], ["H", "2a", 0.2737, 0.4702, 0.613], ["H", "2a", 0.4245, 0.9199, 0.5758], ["H", "2a", 0.4683, 0.6411, 0.7161], ["Br", "2a", 0.3817, 0.6764, 0.3027], ["Br", "2a", 0.4932, 0.9154, 0.9783]], "relaxed_in": "r²SCAN+rVV10", "starting_structure": "a measured one from the Crystallography Open Database"}, "values": {"electron_mass_mₑ": 6.2, "electron_masses_by_direction_mₑ": {"at 13° from [10−1]": 3.1, "at 22° from the normal to the bc plane": 11, "along b": 16}, "electron_density_of_states_mass_mₑ": 8.5, "effective_density_of_conduction_states_at_300_K_per_cm3": 6.2e+20, "conduction_bottom_at": "zone-boundary point k = (0.5, 0, 0)", "distance_to_the_next_conduction_band_eV": 0.0, "hole_mass_mₑ": 44, "hole_masses_by_direction_mₑ": {"at 5° from [10−1]": 34, "along b": 47, "at 18° from [101]": "over 50"}, "hole_density_of_states_mass_mₑ": 18, "effective_density_of_valence_states_at_300_K_per_cm3": 1.9e+21, "valence_top_at": "zone-boundary point k = (0, 0, 0.5)", "distance_to_the_next_valence_band_eV": 0.0}, "ground_state": {"method": "r²SCAN+rVV10", "program": "dft", "energy_above_hull_meV_per_atom": 287, "magnetic_order": "none"}, "notes_on_the_results": {"notes": ["Holes, whose edge lies at the zone-boundary point k = (0, 0, 0.5): 34.0 mₑ at 5° from [10−1], 46.7 along b and 60 at 18° from [101], with a harmonic mean of 44.4. Their density-of-states mass, with all bands and valleys, is 17.9 mₑ. At the edge's own wavevector, the next band lies 0.03 eV lower. Among the states within 0.1 eV of the edge, that vertical distance falls to zero."], "on_the_method": {"known_error": "We have no test on crystals of molecules or on bands as narrow as its electrons' and holes', whose masses depend strongly on the functional, and whose real carriers often hop as small polarons."}}, "run_times": {"this_property": ["r²SCAN+rVV10 single point with band energies, 6 runs (42 atoms, 24 k-points): from 19 s (bands at 1 k-point) to 1.8 min (bands at 264 k-points) on 16 vCPUs (Intel Xeon), summing to 6.6 min.", "BoltzTraP2, band interpolation and Boltzmann transport (42 atoms, 10 bands, 315 irreducible k-points): 5 s on 4 vCPUs (Intel Xeon).", "Together these used 1.8 vCPU-hours."]}}